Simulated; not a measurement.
{"formula": "MgNiO2", "space_group": "P4/mmm", "property": "surface energy and band edges", "of": {"face": "(2 1 0)", "terminations": ["MgO, with NiO at 0.66 Å beneath it as cut", "NiO, with MgO at 0.66 Å beneath it as cut"]}, "method": {"name": "r²SCAN+U (U = 2.4 eV on Ni) on a slab, with HSE06 for the band edges that are marked so", "program": "dft", "known_error": "Magnets with a gap are untested, and on ten faces of other crystals ionisation energies were on average 0.8 eV too low in r²SCAN and 0.4 eV off in HSE06, and up to 1.7 and 1.1 too low. No slab in those tests had a U."}, "notes": ["The slab was started in the crystal's magnetic order, and no other was tried at the face.", "The band edges are the crystal's own, and leave out the face's states in the gap, which either side may hold.", "The moments are sizes, for each element's outermost atoms, however deep those lie. Each is within a sphere whose radius is about 0.4 of its atom's shortest bond, so a change in that bond at the face changes the value by that alone.", "The cut breaks 14.4 Mg–O (2.10 Å) and 14.4 Ni–O (2.10 Å) bonds per nm², for the two new faces together.", "The slab's two sides differ, so its energy and stress are their means, and any pair of numbers is in the order of the terminations.", "With a U, the d or f electrons at a face may have several states, and no other was sought.", "The slab is bare and stoichiometric. A learned potential (PET-OMat) chose its cut and starting positions, from which r²SCAN+U relaxed it, with its middle held. A reconstruction may have been missed.", "The remaining notes are on the crystal's structure and ground state.", "In our tests on oxides of divalent Mn or Ni, the gap in r²SCAN with a U was mostly too narrow, by up to 1.8 eV.", "r²SCAN+U can choose the wrong magnetic order, or give one to a crystal that really has none."], "values": {"mean_surface_energy_J_per_m2": 1.61, "ionisation_energy_eV": [5.05, 5.65], "electron_affinity_eV": [1.47, 2.07], "ionisation_energy_hse06_eV": [5.6, 6.14], "electron_affinity_hse06_eV": [0.87, 1.41], "filled_surface_states_above_valence_top_eV": 0.4, "empty_surface_states_below_conduction_bottom_eV": 0.74, "mean_tensile_surface_stress_averaged_over_directions_N_per_m": 2.1, "outer_atoms_move_out_from_slab_middle_A": [{"Mg": -0.06, "O": 0.04}, {"Ni": -0.06, "O": -0.01}], "moment_within_spheres_of_topmost_atoms_μB": [{"Ni": 1.61}, {"Ni": 1.6}], "their_moment_within_spheres_in_the_crystal_μB": [{"Ni": 1.65}, {"Ni": 1.65}]}, "structure": {"cell": {"a": 2.963, "c": 4.182}, "sites": [["Mg", "1a", 0, 0, 0], ["Ni", "1d", 0.5, 0.5, 0.5], ["O", "1b", 0, 0, 0.5], ["O", "1c", 0.5, 0.5, 0]], "relaxed_in": "r²SCAN+U (U = 2.4 eV on Ni)", "starting_structure": "a calculated one from the Open Quantum Materials Database", "slab": {"atoms": 96, "thickness_A": 15.9, "surface_cell": {"a": 6.62, "b": 8.36, "gamma": 90.0}}}, "ground_state": {"method": "r²SCAN+U", "program": "dft", "energy_above_hull_meV_per_atom": 0, "magnetic_order": "antiferromagnetic"}, "run_times": {"this_property": ["The learned potential PET-OMat, first guess at the structure, which DFT may not use (8 atoms): 8 s on 4 vCPUs (AMD EPYC).", "The learned potential PET-OMat, screening and relaxations of candidate slabs, 3 runs (at most 96 atoms): from 26 s (1 face) to 1.8 min (12 faces) on 16 vCPUs (AMD EPYC), summing to 2.8 min.", "r²SCAN+U relaxation in a fixed cell, 6 runs (spin-polarised, cell with vacuum): from 14 s (24 atoms, 18 k-points, 4 steps) to 71 s (96 atoms, 6 k-points, 4 steps) on 16 vCPUs (AMD EPYC), summing to 3.1 min.", "r²SCAN+U single point, 9 runs (spin-polarised, cell with vacuum): from 13 s (40 atoms, 9 k-points) to 98 s (96 atoms, 12 k-points) on 16 vCPUs (AMD EPYC), summing to 6.3 min.", "r²SCAN+U single point, 5 runs (spin-polarised): from 7 s (8 atoms, 168 k-points) to 32 s (24 atoms, 28 k-points, cell with vacuum) on 4 vCPUs (AMD EPYC), summing to 87 s.", "r²SCAN+U single point with band energies, 3 runs (spin-polarised, cell with vacuum): from 52 s (40 atoms, 28 k-points, bands at 43 k-points) to 3.5 min (96 atoms, 12 k-points, bands at 16 k-points) on 16 vCPUs (AMD EPYC), summing to 5.5 min.", "r²SCAN+U single point with band energies, 2 runs (8 atoms, bands at 1 k-point, spin-polarised): 5 s (105 k-points) and 6 s (96 k-points) on 4 vCPUs (AMD EPYC).", "HSE06 single point with band energies (8 atoms, 105 k-points, bands at 6 k-points, spin-polarised): 15 s on 16 vCPUs (AMD EPYC).", "HSE06 single point, 3 runs (spin-polarised, cell with vacuum): from 6.0 min (24 atoms, 15 k-points) to 51 min (64 atoms, 4 k-points) on 16 vCPUs (AMD EPYC), summing to 70 min.", "Together these used 24 vCPU-hours.", "These runs were for 3 cuts of its faces together."]}}